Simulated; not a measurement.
{"formula": "Sc7Si2Te2", "space_group": "Imm2", "property": "altermagnetism and spin splitting", "method": {"name": "r²SCAN", "program": "dft", "known_error": "Its classing of a given order agreed with a second analysis for all 137 antiferromagnets in our tests, so it is as sure as the calculated order and structure."}, "notes": ["The values leave out spin–orbit coupling.", "The remaining notes are on the crystal's structure and ground state.", "r²SCAN can give a metal moments that are too large, or that the real one lacks, and can choose the wrong order."], "caution": "The crystal's structure or ground state is in some doubt; see the notes after the results.", "structure": {"cell": {"a": 4.006, "b": 13.854, "c": 8.791}, "sites": [["Sc", "2a", 0, 0, 0], ["Sc", "4d", 0, 0.1312, 0.4034], ["Sc", "4d", 0, 0.3162, 0.6147], ["Sc", "4d", 0, 0.3475, 0.2439], ["Si", "4d", 0, 0.2341, 0.9238], ["Te", "2a", 0, 0, 0.661], ["Te", "2b", 0, 0.5, 0.7607]], "relaxed_in": "r²SCAN", "starting_structure": "a calculated one from the Alexandria database"}, "values": {"is_altermagnet": false, "largest_spin_moment_within_a_sphere_μB": 0.38}, "ground_state": {"method": "r²SCAN", "program": "dft", "energy_above_hull_meV_per_atom": 35, "magnetic_order": "antiferromagnetic", "kind_of_order_is_decided_in_this_method": false}, "notes_on_the_results": {"notes": ["In the calculated order, spins are opposed in all of the Sc1–Sc1 pairs at 4.01 Å. An element's sites are numbered as they come in the structure. The real crystal's pattern can be another.", "It isn't an altermagnet, since a translation takes one spin's atoms to the other's, which makes the two spins' bands the same at every k-point. None of the orders that were searched is one.", "The remaining notes are on the crystal's structure and ground state.", "The magnetic order is undecided, since the lowest states are too close to rank with confidence."]}}